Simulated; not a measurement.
{"formula": "LiTlNpF6", "space_group": "P-31c", "property": "relaxed structure and formation energy", "method": {"name": "r²SCAN", "program": "dft", "known_error": "On compounds of Pa to Cm in our tests, with or without rVV10, it missed over 50 measured formation enthalpies by 0.07 to 0.08 eV per atom and 147 volumes by 2.2% on average."}, "notes": ["A learned potential took the relaxation's first steps, and DFT finished it. No distortion of lower symmetry was looked for, except any that an order of spins or orbitals brings, so the crystal may be unstable against one.", "The values with spin–orbit coupling rest on a further run, with no atom moved and the spins started along c. All the others leave it out. With Pa to Cm we haven't tested the coupling's effect on the formation energy against measurement, and it can differ much between functionals and between programs.", "The hull is built from a list of measured and predicted phases of these elements, in the same method. Most of those were relaxed by a learned potential and then loosely by DFT, which in a few left the potential's cell as it was.", "In our tests the cohesive energies of Th to Cm missed by up to 1 eV per atom.", "Without spin–orbit coupling, which lowers free atoms of Tl, Pb, Bi and Po, the cohesive energy is too high.", "The formation energy is relative to bcc Li, hcp Tl, α-Np and F₂ molecules.", "Our list of phases has no other structure of this formula, so none was compared.", "A partly filled 5f shell has several states in r²SCAN, and a calculation can end in one that is up to 0.1 eV per atom above the lowest, with another gap and another ranking of the magnetic orders.", "The moments on neptunium are the spins alone, without the orbital moment, which opposes the spin and is usually as large or larger. The real moments on neptunium, and their order, may be quite different, or they may vanish.", "Neptunium has no stable isotope, so this crystal is radioactive.", "Its gap is called direct or indirect in the zone of the magnetic cell, which is twice as large as the crystal's primitive cell and folds its bands. r²SCAN puts the filled 5f levels of neptunium too high and the empty ones too low, so the real gap may be much wider than r²SCAN's, as it was by 1.5 to 2 eV in our tests of three dioxides.", "With spin–orbit coupling a gap in r²SCAN is usually too narrow, so it needn't be nearer the real one than the gap without.", "r²SCAN can choose the wrong magnetic order, or give one to a crystal that really has none."], "caution": "Some of these results are doubtful; see the notes after them.", "values": {"formation_energy_eV_per_atom": -3.312, "energy_above_hull_meV_per_atom": 82, "cohesive_energy_eV_per_atom": 4.79, "band_gap_eV": 2.04, "gap_is_direct": true, "least_direct_gap_eV": 2.04, "density_g_per_cm3": 5.68, "volume_Å3_per_atom": 18.28, "magnetic_order": "antiferromagnetic", "kind_of_order_is_decided_in_this_method": true, "net_moment_μB_per_formula_unit": 0.0, "formation_energy_with_spin_orbit_eV_per_atom": -3.289, "band_gap_with_spin_orbit_eV": 1.91, "dimensions_of_bonding": 3, "is_polar": false, "nearest_neighbours_Å": {"Li–F": 2.06, "Np–F": 2.17, "Tl–F": 2.8}, "neighbours": {"Li": "6 F at 2.06 Å [LiF₆ octahedron, angles 83 to 95°]", "Tl": "6 F at 2.80 Å [TlF₆ octahedron, angles 81 to 99°]", "Np": "6 F at 2.17 Å [NpF₆ octahedron, angles 77 to 95°]", "F": "1 Li at 2.06 Å, 1 Np at 2.17 Å and 1 Tl at 2.80 Å"}, "shortest_distances_of_other_pairs_Å": {"Li–Np": 3.24}, "lowest_mixture_of_other_formulas": [{"formula": "TlNpF5", "space_group": "P2_1/c", "share_of_atoms": 0.778, "formation_energy_eV_per_atom": -3.457, "structure_is_by_analogy": true}, {"formula": "LiF", "space_group": "Fm-3m", "share_of_atoms": 0.222, "formation_energy_eV_per_atom": -3.171, "structure_is_from": "the Materials Project"}], "energy_above_that_mixture_meV_per_atom": 82}, "structure": {"cell": {"a": 5.611, "c": 12.066}, "sites": [["Li", "2c", "1/3", "2/3", 0.25], ["Tl", "2b", 0, 0, 0], ["Np", "2d", "2/3", "1/3", 0.25], ["F", "12i", 0.0152, 0.3802, 0.1543]], "relaxed_in": "r²SCAN", "before_relaxation": {"source": "a calculated one from the Alexandria database", "space_group": "P-31c", "cell": {"a": 5.71, "c": 12.141}, "sites": [["Li", "2c", "1/3", "2/3", 0.25], ["Tl", "2b", 0, 0, 0], ["Np", "2d", "2/3", "1/3", 0.25], ["F", "12i", 0.0081, 0.3769, 0.1543]]}}, "notes_on_the_results": {"notes": ["Through its 6 F, Li shares edges with 3 Np, and corners with 6 Tl. Through its 6 F, Tl shares corners with 6 Li and 6 Np. Through its 6 F, Np shares edges with 3 Li, and corners with 6 Tl.", "Its band edges weren't searched for again with spin–orbit coupling, so its gap with that may be too wide."]}, "run_times": {"relaxation_and_ground_state": ["The learned potential PET-OMat, first guess at the structure, which DFT may not use (18 atoms): 5 s on 4 vCPUs (AMD EPYC).", "r²SCAN single point, 4 runs (18 atoms): from 19 s (108 k-points, light settings) to 53 s (32 k-points, spin-polarised) on 4 vCPUs (Intel Xeon), summing to 2.6 min.", "r²SCAN single point, 10 runs (spin-polarised): from 14 s (18 atoms, 108 k-points, light settings) to 4.2 min (36 atoms, 48 k-points, light settings) on 16 vCPUs (Intel Xeon), summing to 9.6 min.", "r²SCAN relaxation, 5 runs (spin-polarised): from 46 s (18 atoms, 324 k-points, 2 steps) to 7.7 min (36 atoms, 72 k-points, 2 steps) on 16 vCPUs (Intel Xeon), summing to 14 min.", "r²SCAN single point with band energies, 2 runs (36 atoms, 72 k-points, spin-polarised): 6.6 min (bands at 52 k-points) and 8.7 min (bands at 81 k-points) on 32 vCPUs.", "r²SCAN single point with band energies (36 atoms, 12 k-points, bands at 15 k-points, spin-polarised): 3.6 min on 16 vCPUs (Intel Xeon).", "r²SCAN+SOC single point with band energies (36 atoms, 12 k-points, bands at 15 k-points): 9.5 min on 16 vCPUs (Intel Xeon).", "Together these used 18 vCPU-hours."]}}